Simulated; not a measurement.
{"formula": "Y4Pd6Pt7", "space_group": "Im-3m", "property": "orbital make-up of the electronic states", "method": {"name": "r²SCAN, with Löwdin's projections of the states", "program": "our DFT code", "known_error": "In our tests on 61 crystals, our DFT code and VASP agreed within 0.05 eV on a centre and 1 point on a share nine times in ten, but another choice of orbitals often changes a share by 10 to 60% of itself, and typically moves a centre by 0.1 eV, or by 0.3 for an early metal's d and 0.7 for a metal's p."}, "notes": ["Our DFT code projects the states on free atoms' orbitals, made orthogonal by Löwdin's method, and our own script averages over energy, so counts and shares are approximate.", "A shell's centre is the mean energy of the middle 80% of its filled states, over all its element's atoms, and its marks are the means around their 10% and 90% points. Its count includes its share of the bonds, so a formally empty shell has one too.", "Energies are from the Fermi level, and states are counted down to −12 eV, or −17 for Y 4d. A shell may have gaps between its marks, so its centre is a mean and needn't be a level. Weight in a distant band can pull a mark far out, and the centre too.", "Densities of states are of both spins, and are converged to about 5%, except beside narrow peaks and in dips. Those at the Fermi level are averaged over about 0.1 eV, so beside a steep edge they take in its tail.", "The rest of the states lies in shells that aren't named, such as most elements' outer s, or in no orbital, as between the atoms. Most metals' empty p shells aren't projected on, so their neighbours' counts and shares take in part of that weight.", "The d shell of Y is wide enough to take in part of the neighbours' states, so its weight in the filled states and at the Fermi level can be too high.", "These states are calculated without spin–orbit coupling, which would split Pt 5d."], "structure": {"cell": {"a": 8.472}, "sites": [["Y", "8c", 0.25, 0.25, 0.25], ["Pd", "12e", 0.3012, 0, 0], ["Pt", "2a", 0, 0, 0], ["Pt", "12d", 0.25, 0, 0.5]], "relaxed_in": "r²SCAN", "starting_structure": "a calculated one from the Alexandria database"}, "values": {"filled_shells": {"Y 4d": {"electrons_per_atom": 1.9, "centre_eV": -3.07, "lower_mark_eV": -5.3, "upper_mark_eV": -0.8}, "Pd 4d": {"electrons_per_atom": 9.3, "centre_eV": -2.94, "lower_mark_eV": -4.9, "upper_mark_eV": -0.9}, "Pt 5d": {"electrons_per_atom": 9.1, "centre_eV": -3.04, "lower_mark_eV": -4.9, "upper_mark_eV": -0.9}}, "states_at_the_fermi_level_per_eV_per_atom": 0.33, "mean_states_per_eV_per_atom_in_ranges_from_the_fermi_level": {"−1.5 to 0 eV": 1.07, "−0.3 to 0 eV": 0.47, "0 to 0.3 eV": 0.33, "0 to 1.5 eV": 0.38}, "shares_at_the_fermi_level_percent": {"Pt 5d": 36, "Pd 4d": 26, "Y 4d": 15, "the rest": 23}, "states_at_the_fermi_level_per_eV_per_atom_of_its_element": {"Y 4d": 0.21, "Pd 4d": 0.24, "Pt 5d": 0.29}}, "ground_state": {"method": "r²SCAN", "program": "our DFT code", "energy_above_hull_meV_per_atom": 79, "magnetic_order": "none"}, "notes_on_the_results": {"notes": ["Within 1.5 eV of the Fermi level the density of states, per eV and atom and averaged over about 0.1 eV, is highest (1.46) at −1.25 eV. Within 1.5 eV of the Fermi level it is lowest (0.19) at +0.75 eV."]}, "run_times": {"this_property": ["Our DFT code, r²SCAN single point with density of states (17 atoms, 6×6×6 k-mesh, 11×11×11 k-mesh for the density of states): 34 s on 16 vCPUs (Intel Xeon)."]}}